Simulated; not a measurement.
{"film": "amorphous In–Zn oxide (In:Zn = 1:5)", "defect": "one added H", "method": "Plane-wave PAW DFT in VASP 6.6.1, with the potentials In_d, Ga_d_GW, Zn, O and H, at 450 eV, in a periodic amorphous cell of about 72 metal atoms, made self-consistent at the one k-point (¼, ¼, ¼). Each run begins with a rough one in PBEsol, which in a charged cell gives a BRMIX warning, as it starts from neutral atoms. Every run is a single point at a structure that r²SCAN relaxed in our DFT code, in a cell that a learned potential had quenched. A defect's structure is a minimum from a search about one site. It needn't be the lowest there, nor its charge the stable one. The cell has one defect for about 100 O, and a uniform background cancels any charge. Its O are matched to the perfect film's by the least movement, which also names any vacant site, and a distance from the defect is from the nearest of that site and its H. r²SCAN and LAK are meta-GGAs, and HSE06 is a screened hybrid. A shift is a core electron's binding energy, as XPS sees it, less its element's mean in the perfect cell. An initial-state shift has no hole, and is that of the depth of r²SCAN's 1s level, for the metals too. A shift with the hole comes from the cost in total energy of taking an electron from one atom's O 1s, In 3d, Ga 2p or Zn 2p shell and out of the cell, while the valence electrons relax, without spin, and the atoms and the other core electrons are held. That cost less the 1s level's depth is set against its mean over eight O, or two atoms of that metal, drawn at random from the perfect cell, and the difference is added to the initial-state shift. A defect's cell is aligned with the perfect one on the levels of the half of the atoms that lie furthest from the defect. The atoms described are any hydroxyl's O, the nearest metal to any H on metal and, where electrons are trapped, the nearby metal or pair of metals whose spheres gain most s electrons in r²SCAN. Beside an H, those must also match the metals that hold the electrons in our DFT code. If that leaves no O or no metal, the most changed one is added, which is that within 4 Å whose 1s level the defect moves most, up or down. In, Ga and Zn count as bonded to O within 2.65, 2.35 and 2.5 Å, and to H within 2.45, 2.2 and 2.25, and H to O within 1.3.", "film's_making": "The film is modelled by 6 cubic, periodic and stoichiometric cells of 150 atoms, with no surface and no hydrogen of their own. A learned potential cooled each from a melt, at 30 K/ps from 1,900 to 700 K, at no pressure. Most compositions were cooled more slowly, but those like this one then tend to crystallise. 2 more of this film's cells were dropped for beginning to crystallise. r²SCAN relaxed the cells to zero pressure, though a cube keeps a shear stress of about 1 GPa, and aged them: it put a vacancy (neutral, and +2) or a proton at each O, or a hydride beside each metal atom, relaxed, undid that and relaxed again, and kept any form that was over 0.04 eV lower with no O–O or metal–metal bond. A wider search can still find lower ones. A sputtered or ALD film isn't made so, and its structure may differ.", "known_errors": "An initial-state shift can have the wrong sign beside a defect: in our first 450 or so defects, r²SCAN's hole added 0.4 to 1.0 eV at a hydroxyl, and took 0.3 to 1.0 eV from a metal with trapped electrons, 0.2 ± 0.1 from a hydride's metal and 0.1 ± 0.2 from an O beside a vacancy. Beside a charged defect that was alone, with no free carriers, the shifts would be roughly 0.2 eV higher for each positive charge and lower for each negative one, which can be 100% of them, and that isn't added. The few drawn atoms leave the zero of the shifts with a hole unsure by about 0.04 eV, or 8% of a shift of 0.5 eV. In five defects' cells, a cutoff of 600 eV or four k-points moved r²SCAN's shifts by at most 0.01 eV, or 2% of their mean size. Between gases, such shifts were within about 5% of those of PySCF with all electrons, though each metal had only two or three gases. No larger cell was tried, and no second code has repeated a film.", "lab_check": "Against hydroxyls' measured O 1s shifts in eight crystalline hydroxides and oxyhydroxides, r²SCAN's were 14% (0.16 eV) off on average, mostly too small, which passes our bar of 25%. LAK's and HSE06's were 12% off. In amorphous InGaZnO₄, ZnGa₂O₄ and ZnAl₂O₄, seven separations of O 1s from a metal's line, less the same in that metal's own oxide, were 92% (0.23 eV) off in r²SCAN, which misses that bar, though the sources themselves scatter by 0.1 to 0.3 eV. The shifts of metal–metal bonds in GaSe and InSe had the right sign and were 33% too small, but are too few for a test. No shift at a vacancy or a hydride was checked.", "series": "XPS shifts: added H atoms in amorphous In–Zn oxide (In:Zn = 1:5)", "cell": {"name": "cell 3, site 145", "atoms_with_no_defect": "In12 Zn60 O78", "side_Å": 12.24, "film's_density_g/cm³": 5.92}, "charge": "+1", "hydrogen_is": "a hydroxyl", "atoms_within_4_Å_of_the_defect_or_described_below,_by_their_numbers_in_this_cell,_xyz_in_Å": "H 150: 0.00 0.00 0.00; O 108: 0.60 -0.08 0.76; Zn 70: 1.75 -1.35 -0.32; Zn 67: -0.73 -0.76 2.08; O 104: 0.23 -2.22 -1.09; Zn 52: 0.75 1.97 1.37; O 135: 2.14 0.16 -1.66; Zn 53: -1.83 1.19 -1.69; Zn 50: 1.11 1.80 -1.92; O 120: -0.98 1.41 2.30; O 125: -2.71 1.35 -0.09; O 122: 1.85 2.45 -0.17; Zn 66: -0.50 -1.49 -2.66; Zn 34: -1.40 -2.85 -0.33; O 109: -0.91 -2.68 1.55; O 75: -0.71 2.75 -2.03; O 145: -1.83 -0.02 -3.10; O 111: -3.11 -1.80 -0.76; Zn 24: -2.91 1.05 2.03; Zn 17: 3.45 1.36 -0.74; O 129: 3.30 -2.22 0.41", "about_this_form": ["A wider search in r²SCAN has since found a lower form at this site and charge."], "atoms": [{"line": "O 1s of atom 108", "is": "a hydroxyl's O", "neighbours_(and_how_many_O_each_metal_has)": "Zn at 1.99 Å (5 O), Zn at 2.03 Å (4 O), Zn at 2.15 Å (5 O); H at 0.967 Å", "from_the_defect_Å": 0.97, "in_the_perfect_film": "Zn at 1.97 Å (5 O), Zn at 2.02 Å (4 O), Zn at 2.05 Å (4 O), Zn at 2.15 Å (5 O)", "moved_from_there_Å": 0.8, "initial-state_shift_in_r²SCAN_eV": 0.79, "of_which_the_change_from_the_perfect_film_eV": 1.01, "shift_with_the_hole_eV": {"r²SCAN": 1.65, "LAK": 1.81, "HSE06": 1.71}}, {"line": "Zn 2p of atom 53", "is": "the most changed metal within 4 Å", "neighbours": "O at 1.83, 1.86 and 1.95 Å; nearest metal Zn at 2.95 Å", "from_the_defect_Å": 2.75, "in_the_perfect_film": "O at 1.91, 2.02, 2.05 and 2.08 Å; nearest metal Zn at 2.70 Å", "moved_from_there_Å": 0.82, "initial-state_shift_in_r²SCAN_eV": 1.14, "of_which_the_change_from_the_perfect_film_eV": 0.99, "shift_with_the_hole_eV": {"r²SCAN": 0.85, "LAK": 0.87, "HSE06": 0.92}}], "other_atoms_within_4_Å": {"columns": "the atom (and its neighbours), its distance from the defect in Å, its initial-state shift in r²SCAN, and the change in that from the perfect film, in eV", "rows": ["Zn 70 (4 O) 2.23 -0.23 0.02", "Zn 67 (5 O) 2.33 0.03 0.01", "O 104 (Zn3, was Zn4) 2.48 -0.71 -0.09", "Zn 52 (5 O) 2.51 -0.33 0.00", "O 135 (Zn4) 2.71 -0.02 0.12", "Zn 50 (4 O) 2.86 0.50 0.19", "O 120 (InZn4) 2.87 -0.57 0.11", "O 125 (Zn4) 3.03 0.09 0.49", "O 122 (Zn4) 3.08 -0.03 0.14", "Zn 66 (4 O) 3.09 -0.20 -0.08", "Zn 34 (4 O) 3.19 -0.20 -0.05", "O 109 (Zn4) 3.23 0.07 0.05", "O 75 (InZn4) 3.49 0.73 0.41", "O 145 (InZn3) 3.60 0.72 0.41", "O 111 (InZn3) 3.67 0.50 0.03", "Zn 24 (5 O) 3.70 0.05 0.14", "Zn 17 (4 O) 3.78 -0.26 0.08", "O 129 (InZn3) 4.00 0.00 0.10"]}, "initial-state_shifts_in_r²SCAN_of_the_cell's_77_O_other_than_a_hydroxyl's": {"mean_change_from_the_perfect_film_of_the_10_within_4_Å_eV": 0.18, "greatest_eV": {"here": 0.74, "at_the_same_sites_in_the_perfect_film": 0.75}, "number_over_+0.8_eV": {"here": 0, "at_the_same_sites_in_the_perfect_film": 0}}, "rough_addition_to_the_shifts_beside_the_defect_if_it_were_alone,_with_no_background_or_free_carriers,_as_a_point_charge_in_the_film's_calculated_static_permittivity_eV": 0.23, "mean_seconds_for_one_hole_on_16_vCPUs,_with_the_last_two_starting_from_r²SCAN's_orbitals": {"the start in PBEsol": 222, "r²SCAN": 360, "LAK": 439, "HSE06": 2409}, "run_times": ["r²SCAN ground state, with core levels and field gradients, in VASP, 2 runs (150 to 151 atoms): 383 to 586 s each on 16 vCPUs (AMD EPYC).", "single points with a core hole in r²SCAN, then LAK, then HSE06, in VASP, 2 runs (151 atoms): 2,828 to 4,036 s each on 16 vCPUs (AMD EPYC).", "LAK ground state, with core levels and field gradients, in VASP (151 atoms): 645 s on 16 vCPUs (AMD EPYC).", "HSE06 ground state, with core levels and field gradients, in VASP (151 atoms): 2,823 s on 16 vCPUs (AMD EPYC)."]}